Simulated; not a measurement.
{"formula": "KNdPdO3", "space_group": "C2/m", "property": "Seebeck coefficient against doping and temperature", "of": {"carriers": "electrons"}, "method": {"name": "Boltzmann equation at a constant relaxation time, on HSE06's bands without spin–orbit coupling, as our own script fitted them to its levels and r²SCAN's", "program": "Our DFT code and BoltzTraP2 26.3.1", "known_error": "In our tests on 16 doped crystals with gaps under 1 eV in r²SCAN, it missed 66 measured coefficients by 20 μV/K in the median, and nine in ten by under 70. Those tests were with spin–orbit coupling."}, "notes": ["BoltzTraP2 interpolated the bands from 648 k-points that symmetry leaves distinct, and misses further points near the edges by about 1 meV.", "Each mass is that of one parabolic band with as many electrons and the same conductivity or Seebeck coefficient.", "While one sign of carrier conducts, the coefficient depends on how the relaxation time changes with energy, and not on its length. The second set of values has scattering in proportion to the density of states, which in doped crystals missed measurements by more, nearly always falling short, and sometimes had the wrong sign.", "The highest power factor is sought among the dopings of 10¹⁷ to 10²¹ per cm³ that give the coefficient the carriers' own sign, and leave the Fermi level within 0.5 eV of the gap.", "Doping only moves the Fermi level in the static crystal's bands, which is crude at 10²¹ per cm³. Phonon drag and polarons are left out, and whether the crystal can be so doped or so heated isn't calculated.", "The remaining notes are on the crystal's structure and ground state.", "Nd is calculated as trivalent, with its 4f electrons held in the core, so their moment and levels are left out. Its PAW file is pslibrary's, regenerated with an added f projector that was set by agreement with VASP."], "caution": "Some of these results are doubtful; see the notes after them.", "values": {"net_doping_per_cm3": [1e+18, 1e+19, 1e+20, 1e+21], "seebeck_coefficient_microvolt_per_K": {"300 K": [-622, -424, -228, -42], "600 K": [-678, -479, -280, -88], "900 K": [-710, -512, -314, -119]}, "seebeck_coefficient_with_scattering_by_density_of_states_microvolt_per_K": {"300 K": [-598, -402, -222, -27], "600 K": [-674, -476, -279, -68], "900 K": [-704, -505, -306, -108]}, "seebeck_coefficient_by_axis_microvolt_per_K": {"best conducting": {"300 K": [-623, -425, -229, -42], "600 K": [-678, -480, -281, -88], "900 K": [-711, -512, -314, -119]}, "second": {"300 K": [-550, -352, -153, -100], "600 K": [-625, -427, -232, -109], "900 K": [-679, -481, -286, -112]}, "third": {"300 K": [-527, -328, -132, -113], "600 K": [-619, -422, -230, -126], "900 K": [-685, -487, -294, -126]}}, "conductivity_over_relaxation_time_1e18_per_ohm_m_s": {"300 K": [0.052, 0.52, 5.2, 48], "600 K": [0.05, 0.5, 5.0, 47], "900 K": [0.048, 0.48, 4.8, 45]}, "conductivity_over_relaxation_time_by_axis_1e18_per_ohm_m_s": {"best conducting": {"300 K": [0.15, 1.5, 15, 140], "600 K": [0.15, 1.5, 15, 140], "900 K": [0.14, 1.4, 14, 130]}, "second": {"300 K": [0.0021, 0.021, 0.17, 0.55], "600 K": [0.0012, 0.012, 0.11, 0.75], "900 K": [0.00094, 0.0094, 0.09, 0.75]}, "third": {"300 K": [0.00082, 0.0079, 0.06, 0.18], "600 K": [0.0004, 0.004, 0.036, 0.26], "900 K": [0.00032, 0.0032, 0.03, 0.27]}}, "fermi_level_above_the_conduction_band_bottom_eV": {"300 K": [-0.12, -0.06, 0.0, 0.15], "600 K": [-0.29, -0.17, -0.05, 0.15], "900 K": [-0.48, -0.3, -0.12, 0.13]}, "conductivity_mass_in_electron_masses": {"300 K": [0.54, 0.54, 0.54, 0.59], "600 K": [0.56, 0.56, 0.57, 0.61], "900 K": [0.59, 0.59, 0.59, 0.63]}, "seebeck_mass_in_electron_masses": {"300 K": [2.7, 2.7, 2.6, 1.4], "600 K": [2.1, 2.1, 2.0, 1.5], "900 K": [1.8, 1.8, 1.8, 1.5]}, "highest_power_factor_over_relaxation_time_1e10_W_per_m_K2_s": {"300 K": 30, "600 K": 51, "900 K": 72}, "doping_at_that_power_factor_per_cm3": {"300 K": 2e+20, "600 K": 3e+20, "900 K": 5e+20}, "seebeck_coefficient_at_that_power_factor_microvolt_per_K": {"300 K": -170, "600 K": -178, "900 K": -175}, "gap_of_these_bands_eV": 2.35}, "structure": {"cell": {"a": 13.262, "b": 3.95, "c": 7.407, "beta": 105.07}, "sites": [["K", "4i", 0.1428, 0, 0.0648], ["Nd", "4i", 0.1495, 0, 0.5794], ["Pd", "4i", 0.4937, 0, 0.7268], ["O", "4i", 0.0063, 0, 0.3051], ["O", "4i", 0.3322, 0, 0.6346], ["O", "4i", 0.348, 0, 0.2188]], "relaxed_in": "r²SCAN", "starting_structure": "a measured one from the Crystallography Open Database"}, "ground_state": {"method": "r²SCAN", "program": "our DFT code", "energy_above_hull_meV_per_atom": 0, "magnetic_order_without_4f_moments": "none"}, "notes_on_the_results": {"notes": ["The bands are r²SCAN's, corrected by a fit to HSE06's own levels at 81 k-points. Near the edges the fit misses a point that is left out of it by about 8 meV, on average.", "The bands have a gap of 2.35 eV, against a gap of 0.88 eV in r²SCAN. The 4f electrons of Nd are held in the core. That leaves out their moments, which would scatter the carriers, and their levels, which may lie in the gap and trap them.", "Within 0.3 eV of their bottom, the conduction bands have minima at the zone-boundary point k = (1, 0, 0) (one valley) and at the zone-boundary point k = (1, 0, −0.5) (one valley, 0.16 eV higher). Here k is in the reciprocal axes of the conventional cell. Valleys with a barrier of under 15 meV between them count as one.", "These bands leave out spin–orbit coupling, which our DFT code can't give with the PAW files that we made to hold 4f in the core. It would change the coefficient wherever it splits or moves a band's edge. In VASP's r²SCAN, the bands have a gap of 0.87 eV with it, and a gap of 0.87 eV without.", "The values without an axis are for grains of all orientations side by side. In so low a symmetry the axes are the conductivity's principal ones, which are found anew at each doping and temperature. It can conduct under 5% as well along the second and along the third as it does at best, so the coefficient there is of little use.", "The remaining notes are on the crystal's structure and ground state.", "In our tests on compounds of Rh, Ir, Pd, Pt or Au with oxygen or a halogen, so narrow a gap in r²SCAN was typically 45 to 65% narrower than HSE06's, which may itself be too wide."]}, "run_times": {"this_property": ["Our DFT code, r²SCAN single point with band energies, 6 runs (12 atoms, 120 k-points): from 4 s (bands at 64 k-points) to 16 s (bands at 128 k-points) on 16 vCPUs, summing to 63 s.", "Our DFT code, r²SCAN single point with band energies, 4 runs (12 atoms, 120 k-points): from 20 s (bands at 26 k-points) to 26 s (bands at 55 k-points) on 4 vCPUs (Intel Xeon), summing to 94 s.", "Gaussian-process model of a hybrid's correction to the bands, 4 runs: 3 to 4 s each on 4 vCPUs (AMD EPYC), summing to 14 s.", "Our DFT code, HSE06 single point with band energies, 3 runs (12 atoms, 36 k-points, light settings): from 80 s (bands at 20 k-points) to 2.4 min (bands at 28 k-points) on 16 vCPUs, summing to 6.1 min.", "BoltzTraP2, band interpolation and Boltzmann transport (12 atoms, 9 bands, 648 irreducible k-points): 31 s on 4 vCPUs (AMD EPYC).", "BoltzTraP2, band interpolation and search for valleys (12 atoms, 9 bands, 648 irreducible k-points): 30 s on 4 vCPUs (AMD EPYC).", "Together these used 2.1 vCPU-hours."]}}